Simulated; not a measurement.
{"formula": "Mn2Fe3Al3", "space_group": "Immm", "property": "Raman spectrum", "method": {"name": "harmonic modes at Γ, from force constants by displacements in r²SCAN", "program": "The DFT code, with our own scripts for the modes and their symmetries", "known_error": "In our tests on 8 metals, half of 23 measured Raman lines were met within 2.1%, but three were 13 to 15% off."}, "notes": ["The lines' areas aren't calculated.", "The magnetic order has less symmetry than the atoms, and the modes are averaged over its domains, so any splitting that it causes is left out.", "Scattering by magnons is left out.", "The k-points can move a metal's low modes far: in our tests a denser mesh raised one by half in one metal, and made a large imaginary one real in another.", "The remaining notes are on the crystal's structure and ground state.", "r²SCAN puts the magnetic metals Cr, Fe and Co too low in energy beside many of their compounds, so one that has been made can seem unstable, most of all where that element is among its competing phases.", "r²SCAN can give a metal moments that are too large, or that the real one lacks, and can choose the wrong order."], "caution": "Some of these results are doubtful; see the notes after them.", "structure": {"cell": {"a": 3.842, "b": 3.604, "c": 15.184}, "sites": [["Mn", "4i", 0, 0, 0.246], ["Fe", "2a", 0, 0, 0], ["Fe", "4j", 0.5, 0, 0.3819], ["Al", "2c", 0.5, 0.5, 0], ["Al", "4j", 0.5, 0, 0.1281]], "relaxed_in": "r²SCAN", "starting_structure": "a calculated one from the Alexandria database"}, "values": {"lines_allowed_by_symmetry": 9, "strongest_line_cm-1": null, "strongest_line_percent_of_area": null, "strongest_line_efficiency_1e-9_per_cm_per_sr": null, "total_efficiency_1e-9_per_cm_per_sr": null, "lines": [{"frequency_cm-1": 163, "symmetry": "B2g", "kinetic_energy_and_motion": "Fe 72%, Al 23%"}, {"frequency_cm-1": 188, "symmetry": "Ag", "kinetic_energy_and_motion": "Fe 69%, Mn 30%"}, {"frequency_cm-1": 201, "symmetry": "B3g", "kinetic_energy_and_motion": "Fe 84%, Al 15%"}, {"frequency_cm-1": 234, "symmetry": "Ag", "kinetic_energy_and_motion": "Mn 69%, Fe 28%"}, {"frequency_cm-1": 236, "symmetry": "B3g", "kinetic_energy_and_motion": "Mn 83%"}, {"frequency_cm-1": 239, "symmetry": "B2g", "kinetic_energy_and_motion": "Mn 72%, Fe 17%"}, {"frequency_cm-1": 311, "symmetry": "Ag", "kinetic_energy_and_motion": "Al 96%"}, {"frequency_cm-1": 319, "symmetry": "B2g", "kinetic_energy_and_motion": "Al 67%, Mn 22%"}, {"frequency_cm-1": 328, "symmetry": "B3g", "kinetic_energy_and_motion": "Al 72%, Mn 16%"}], "optical_modes_by_where_symmetry_allows_them": {"Raman": "3Ag + 3B2g + 3B3g", "infrared": "4B1u + 4B2u + 4B3u"}}, "ground_state": {"method": "r²SCAN", "program": "dft", "energy_above_hull_meV_per_atom": 63, "magnetic_order": "antiferromagnetic"}, "notes_on_the_results": {"notes": ["In r²SCAN the crystal has no gap, so any laser would be in resonance.", "A separate calculation of its harmonic spectrum, by frozen waves, found no imaginary mode at its own wavevectors.", "The remaining notes are on the crystal's structure and ground state.", "The crystal's relaxation moved far from the starting structure.", "In its magnetic order, a distortion strains the crystal by up to 0.4% and shifts atoms by up to 0.04 Å, which is averaged out in the structure that is given."]}, "run_times": {"this_property": ["r²SCAN finite-difference Γ-point phonons with their ground state (16 atoms, 540 k-points, spin-polarised): 1.9 h on 16 vCPUs (Intel Xeon)."]}}